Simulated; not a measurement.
{"formula": "AgGeSbO5", "space_group": "C2/c", "property": "point defect", "of": {"defect": "As on Ge's site"}, "method": {"name": "DD-RSH-CAM supercell at one k-point, with the atoms held where r²SCAN left them after a search in PBEsol, and corrected for its size", "program": "VASP 6.6.1, with our DFT code for the band gap and the permittivities, and pydefect 0.10.1 for the correction", "known_error": "Seventeen donors' levels were 0.19 eV from measured ones on average, but the six deeper than 0.1 eV were 0.4 off and the worst 1.7."}, "notes": ["Charges from +1 to −1 were calculated, in a supercell of 80 atoms whose images lie 10.3 Å apart. There, at one mean-value k-point, away from Γ, VASP relaxed ten defect structures with PBEsol, and then, with r²SCAN, the best at each charge that the defect held. A relaxation stops, often at its first step in the second functional, once it is predicted to gain under 4 meV more in the first or 8 meV in the second, and that gain is counted. One that runs out of steps may have up to 50 meV left. The size correction (after Kumagai and Oba) uses a static permittivity of 9.2 to 12.0 by axis.", "Only the nearest neighbours are listed, so longer bonds may be left out.", "In our tests on nine oxides of Zn, Cd or main-group metals, DD-RSH-CAM's gap was always wider than the measured one, by 0.7 eV on average. So this gap may be too wide, and levels may lie nearer one edge or both than is given.", "The remaining notes are on the crystal's structure and ground state.", "r²SCAN puts Cu's and Ag's filled d levels too high, so such a compound's gap is typically 0.8 to 1.5 eV too narrow, and can close."], "caution": "Some of these results are doubtful; see the notes after them.", "values": {"host_band_gap_eV": 3.74, "stable_charges": [1, 0], "further_charges_may_be_stable": true, "transition_levels": [{"charges": "+1/0", "above_valence_band_eV": null, "below_conduction_band_eV": null}]}, "structure": {"cell": {"a": 6.84, "b": 8.999, "c": 7.301, "beta": 115.1}, "sites": [["Ag", "4e", 0, 0.3361, 0.25], ["Ge", "4e", 0, 0.6876, 0.25], ["Sb", "4a", 0, 0, 0], ["O", "4e", 0, 0.0754, 0.25], ["O", "8f", 0.1061, 0.2003, 0.6164], ["O", "8f", 0.1964, 0.4319, 0.9195]], "relaxed_in": "r²SCAN", "starting_structure": "a calculated one from the Alexandria database"}, "ground_state": {"method": "r²SCAN", "program": "our DFT code", "energy_above_hull_meV_per_atom": 17, "magnetic_order": "none"}, "notes_on_the_results": {"notes": ["VASP then ran DD-RSH-CAM on three of the defect's structures and on the perfect cell, with the atoms held. Those are the states that were stable in r²SCAN or might become so, and the hybrid hasn't tested any other charge. The valence-band top is the perfect cell's highest level, moved by r²SCAN's step from its k-point to the true top, and the gap of 3.7 eV is DD-RSH-CAM's by our DFT code. These values leave out spin–orbit coupling, which narrows the ground state's gap by 0.05 eV. DD-RSH-CAM's share of exact exchange falls from 100% at short range to 25% at long range, which is the inverse of the crystal's electronic permittivity, and is half way between at 0.3 Å.", "As the Fermi level rises through the gap, the defect's charge goes from +1 to 0. (+1/0) isn't settled: at a charge of 0, not every starting structure settled in the search for a distortion that traps its electron. It isn't known whether the defect can turn negative.", "Counting from the valence-band top, the study from r²SCAN's energies, in HSE06's gap of 2.1 eV, has (+1/0) not settled.", "At a charge of +1, it has 4 O at 1.71 Å, where Ge had 4 O at 1.76 Å.", "In DD-RSH-CAM some of the charge is in a band at a charge of 0, so that state is left out.", "At a charge of +1, DD-RSH-CAM leaves a force of 0.8 eV/Å, net of any in the perfect cell, on an atom, so that state might gain up to some tenths of an eV by relaxing.", "At a charge of −1 the extra electrons spread widely from each of the search's usual starting structures that settled in PBEsol, whose conduction band lies too low. So three distorted starting structures were relaxed again at a k-point where that band lies 0.93 eV higher. The lowest structure that kept those electrons localised was relaxed in r²SCAN at the usual k-point, and kept them there too.", "These further numbers aren't settled. A state at a charge of 0 isn't counted, since some of the charge is in a band. If it is counted, then by DD-RSH-CAM's own states, at +1, 0 and −1, (+1/0) lies 0.11 eV inside the conduction band. The energy of so spread an electron depends on the cell. At its one k-point, the perfect crystal's lowest empty level lies 0.63 eV above the conduction-band bottom, and the electron gains up to 0.45 eV by exchange with itself."]}, "run_times": {"this_property": ["Our DFT code, r²SCAN DFPT permittivity and Born charges with their ground state (16 atoms, 120 k-points, further k-points of its own for the field's response): 89 s on 16 vCPUs (AMD EPYC).", "Our DFT code, RPA@r²SCAN dielectric matrix at one q-point with its ground state (16 atoms, 3 k-points, 849 empty bands, 150 eV screening cutoff): 10 s on 16 vCPUs (AMD EPYC).", "Our DFT code, DD-RSH-CAM single point (16 atoms, 84 k-points): 83 s on 16 vCPUs (AMD EPYC).", "Our DFT code, DD-RSH-CAM's screened stand-in single point with band energies (16 atoms, 84 k-points, bands at 2 k-points): 2.1 min on 16 vCPUs (AMD EPYC).", "Our DFT code, r²SCAN single point (16 atoms, 48 k-points): 9 s on 4 vCPUs (Intel Xeon).", "Our DFT code, HSE06 single point with band energies (16 atoms, 84 k-points, bands at 2 k-points): 87 s on 16 vCPUs (AMD EPYC).", "Our DFT code, r²SCAN single point with band energies (16 atoms, 100 k-points, bands at 4 k-points): 13 s on 4 vCPUs (Intel Xeon).", "Our DFT code, r²SCAN DFPT Γ-point phonons, permittivity and Born charges with their ground state (16 atoms, 120 k-points, further k-points of its own for the field's response): 1.9 min on 16 vCPUs (AMD EPYC).", "pydefect, finite-size charge corrections, 12 runs: 2 to 3 s each on 4 vCPUs (AMD EPYC), summing to 28 s.", "Its runs, timed or not, include those on the perfect crystal, and the semilocal search for the defect's structures."]}}